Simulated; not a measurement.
{"material": "bilayer CrPSe₄", "family": "van der Waals bilayers", "design": {"layer": "CrPSe4"}, "joint": "bilayer CrPSe₄", "method": "Two layers in vacuum, at 0 K, with their atoms and lattice relaxed in r²SCAN+rVV10 (PAW, 500 eV, and 700 eV for the lattice). They are also pressed up to 1.2 Å closer and relaxed again, and the lower minimum is kept. Stiffnesses are those between the layers' centres of mass, with each plane of atoms free to move as a whole, and that for shear is the mean of two directions. The parted layers keep the joint's lattice. Where a crystal has two unlike gaps that alternate, only one is calculated. Band gaps are found on a k-mesh, where any spin–orbit shift is r²SCAN's, and any shift to HSE06 is interpolated from a mesh that may be coarser. Energies and forces have no spin–orbit coupling or dipole correction. No other stacking, magnetic order or charge-density wave is sought.", "check_against_measurements": {"summary": "Against the shear modes of few-layer graphene, hBN and 18 stacks of chalcogenides, measured by Raman scattering or pump and probe, the mean shear stiffness was 38% off in a change between two of them, and it met the check's bar only without Bi₂Te₃ (Zhao et al., 2014), which had been set aside beforehand. It was too low in every case, and by 26 to 62% in the tellurides, among them MnBi₂Te₄ (Bartram et al., 2022), the only magnet or ternary, and one crystal's softer direction was threefold off (Froehlicher et al., 2017). Against breathing modes the normal stiffness was too low in 17 of 20 crystals, and most of its error is from Bi₂Te₃ and MnBi₂Te₄, whose measurements others contradict. The gap was 0.15 Å wider on average than 26 bulk crystals' (Crystallography Open Database), or 0.08 Å without the four whose outermost atoms are pnictogens. The work of separation missed its bar, and at 0.19 J/m² off in a change did no better than predicting none.", "properties": {"shear stiffness": {"bar": "met", "least_change_taken_as_resolved": "40%"}, "normal stiffness": {"bar": "missed, with an error in a change of 76% on all 20 crystals, against a bar of 28%, and 104% for predicting no change", "least_change_taken_as_resolved": "80%"}, "gap between the layers": {"bar": "missed, with an error in a change of 0.33 Å, against a bar of 0.15, and 0.64 for predicting no change", "least_change_taken_as_resolved": "0.35 Å"}}, "failed": {"work of separation": "an error in a change of 0.19 J/m², against a bar of 0.10 and 0.19 for predicting no change"}}, "start": "The layers began as they lie in a library's structure of the crystal, which a learned potential had relaxed. The library doesn't list that structure as measured. Their gap began at 3.09 Å. Once relaxed, they were pressed 1.2 Å closer and relaxed again, which led to the same energy, within 0.002 J/m².", "spins": "The spins began parallel. The cell's moment is 12.00 μB.", "k_mesh": [10, 9], "values": {"normal_stiffness_GPa_per_nm": 47.0, "breathing_mode_per_cm": 29.6, "breathing_mode_share_of_rigid_motion": 0.99, "shear_stiffness_GPa_per_nm": 17.4, "shear_modes_per_cm": [16.1, 19.6], "gap_between_outermost_nuclei_angstrom": 2.557, "nearest_atoms": "Se–Se", "nearest_distance_angstrom": 3.74, "work_of_separation_J_per_m2": 0.271, "rigid_pull_angstrom_and_J_per_m2": [[-0.3635, 0.0457], [-0.1835, 0.0098], [-0.0035, 0.0], [0.1765, 0.0064], [0.3565, 0.0222], [0.5365, 0.0427], [0.7165, 0.065], [0.8965, 0.0872], [1.0765, 0.1082]], "one_layer_as_it_lies_in_the_joint": {"method": "HSE06 without spin–orbit coupling", "band_gap_eV": 1.37}, "bilayer": {"method": "HSE06 without spin–orbit coupling", "band_gap_eV": 1.26}}, "structure_before_relaxing": {"lattice_angstrom": [[6.9329, 0.0, 0.0], [-4.3187, 6.4212, 0.0], [0.0, 0.0, 25.92]], "symbols": ["Cr", "Se", "Se", "Cr", "P", "Se", "P", "Se", "Se", "Se", "Se", "Se", "Cr", "Se", "Se", "Cr", "P", "Se", "P", "Se", "Se", "Se", "Se", "Se"], "positions_angstrom": [[-3.221, 4.79, 9.442], [-1.892, 5.605, 11.415], [3.598, 2.42, 10.436], [-1.097, 1.631, 9.442], [-0.192, 4.534, 10.507], [0.912, 0.613, 8.162], [2.806, 1.887, 8.377], [1.702, 5.808, 10.722], [-0.984, 4.001, 8.447], [2.455, 3.866, 7.468], [0.159, 2.555, 11.415], [4.506, 0.816, 7.468], [-3.023, 4.923, 16.478], [-1.693, 5.738, 18.452], [3.797, 2.554, 17.473], [-0.899, 1.765, 16.478], [0.007, 4.667, 17.543], [1.111, 0.747, 15.198], [3.005, 2.021, 15.413], [1.901, 5.941, 17.758], [-0.786, 4.135, 15.484], [2.654, 3.999, 14.505], [0.358, 2.689, 18.452], [4.705, 0.95, 14.505]], "layer": [0, 0, 0, 0, 0, 0, 0, 0, 0, 0, 0, 0, 1, 1, 1, 1, 1, 1, 1, 1, 1, 1, 1, 1]}, "structure": {"lattice_angstrom": [[6.9052, 0.074, 0.0], [-4.2329, 6.2936, 0.0], [0.0, 0.0, 25.92]], "symbols": ["Cr", "Se", "Se", "Cr", "P", "Se", "P", "Se", "Se", "Se", "Se", "Se", "Cr", "Se", "Se", "Cr", "P", "Se", "P", "Se", "Se", "Se", "Se", "Se"], "positions_angstrom": [[-3.118, 4.724, 9.738], [-1.77, 5.576, 11.683], [3.642, 2.45, 10.732], [-1.033, 1.624, 9.738], [-0.094, 4.507, 10.777], [0.99, 0.666, 8.444], [2.855, 1.92, 8.691], [1.773, 5.762, 11.027], [-0.892, 3.97, 8.743], [2.491, 3.875, 7.789], [0.264, 2.552, 11.683], [4.528, 0.846, 7.789], [-3.001, 4.803, 16.186], [-1.656, 5.656, 18.134], [3.764, 2.532, 17.18], [-0.916, 1.703, 16.186], [0.017, 4.582, 17.232], [1.099, 0.739, 14.896], [2.965, 1.994, 15.146], [1.882, 5.836, 17.479], [-0.771, 4.052, 15.191], [2.608, 3.949, 14.24], [0.381, 2.627, 18.134], [4.641, 0.926, 14.24]], "layer": [0, 0, 0, 0, 0, 0, 0, 0, 0, 0, 0, 0, 1, 1, 1, 1, 1, 1, 1, 1, 1, 1, 1, 1]}, "run_times": ["r²SCAN+rVV10 relaxation of the lattice in the DFT code, 2 runs (24 atoms): 1,060 to 2,044 s each on 16 vCPUs (AMD EPYC).", "r²SCAN+rVV10 relaxation, 3 runs (12 to 24 atoms): 104 to 323 s each on 16 vCPUs (AMD EPYC).", "r²SCAN+rVV10 single points, 90 runs (24 atoms): 72 to 747 s each on 16 vCPUs (AMD EPYC, Intel Xeon).", "r²SCAN+rVV10 band edges, 4 runs (12 to 24 atoms): 26 to 128 s each on 16 vCPUs (AMD EPYC, Intel Xeon).", "HSE06 band edges, 2 runs (12 to 24 atoms): 484 to 1,248 s each on 16 vCPUs (AMD EPYC, Intel Xeon)."]}